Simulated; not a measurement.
{"formula": "GeAsTe", "space_group": "Pnna", "property": "electronic permittivity and Born charges", "method": {"name": "HSE06 perturbation theory, with the ions held, on the structure from r²SCAN+rVV10", "program": "dft", "known_error": "In our tests of HSE06 on 19 crystals without moments, the electronic permittivity was typically 2% from the measured one, and at worst 35% too low."}, "notes": ["The indices and the reflectance, at normal incidence, hold well below the gap and above the vibrations, and the polarisability is by Clausius and Mossotti's relation. A single permittivity is a mean over directions, and the single index and the reflectance follow from the mean electronic permittivity. The principal indices are listed lowest first, and the birefringence is their spread.", "Tensors have x along a and y in the plane of a and b, and a Born tensor is that of the atom at its site's listed position, with a row for each direction of the field. An element's sites are numbered in the structure's order.", "The structure's stability wasn't tested in HSE06.", "The values leave out spin–orbit coupling.", "The remaining notes are on the crystal's structure and ground state.", "Without spin–orbit coupling, a narrow gap in r²SCAN+rVV10 of a compound of Sb, Te, Hg or Tl can be too wide as well as too narrow."], "caution": "Some of these results are doubtful; see the notes after them.", "structure": {"cell": {"a": 5.294, "b": 10.399, "c": 12.845}, "sites": [["Ge", "4c", 0.25, 0, 0.2286], ["Ge", "4d", 0.7267, 0.25, 0.25], ["As", "8e", 0.0739, 0.5784, 0.853], ["Te", "8e", 0.0664, 0.668, 0.3974]], "relaxed_in": "r²SCAN+rVV10", "starting_structure": "a guess, made by putting other elements into another crystal's structure, and relaxing or resizing it with learned potentials"}, "values": {"electronic_permittivity": 9.72, "refractive_index": 3.12, "principal_refractive_indices": [2.839, 3.218, 3.279], "birefringence": 0.44, "reflectance_below_the_gap": 0.265, "electronic_polarisability_Å3_per_formula_unit": 15.7, "electronic_permittivity_tensor": [[10.8, 0, 0], [0, 10.4, 0], [0, 0, 8.06]], "born_charges_e": [{"site": "Ge1", "mean": 1.84, "tensor": [[2.61, 0.21, 0], [0.49, 2.12, 0], [0, 0, 0.8]]}, {"site": "Ge2", "mean": 1.71, "tensor": [[1.67, 0, 0], [0, 2.25, 0.08], [0, 0.71, 1.22]]}, {"site": "As", "mean": -0.6, "tensor": [[-0.78, -0.52, 0.03], [-0.34, -0.6, 0.02], [-0.28, 0.25, -0.43]]}, {"site": "Te", "mean": -1.17, "tensor": [[-1.37, 0.19, 0.25], [0.12, -1.58, -0.18], [0.26, 0.01, -0.58]]}]}, "ground_state": {"method": "r²SCAN+rVV10", "program": "dft", "energy_above_hull_meV_per_atom": 13, "magnetic_order": "none"}, "notes_on_the_results": {"notes": ["Those differ slightly, which adds to the error of any difference between the runs, and can by itself fail a check.", "The field's first k-mesh was too coarse, so HSE06's response is from a finer one.", "Light that passes straight through the layers has indices of 3.218 and 3.279, which differ by 0.061.", "Where the gap without exact exchange is narrow or closed, as it is here, HSE06's electronic permittivity can be far off."]}, "run_times": {"this_property": ["HSE06 single point (24 atoms, 16 k-points): 43 s on 16 vCPUs (AMD EPYC).", "HSE06 DFPT permittivity and Born charges with their ground state (24 atoms, 16 k-points): 79 min on 32 vCPUs (Intel Xeon).", "r²SCAN DFPT permittivity and Born charges with their ground state (24 atoms, 16 k-points): 4.6 min on 16 vCPUs (AMD EPYC).", "r²SCAN DFPT permittivity and Born charges with their ground state (24 atoms, 36 k-points, further k-points of its own for the field's response): 1.9 min on 16 vCPUs (AMD EPYC).", "HSE06 DFPT permittivity and Born charges with their ground state (24 atoms, 72 k-points, further k-points of its own for the field's response): 30 min on 32 vCPUs (Intel Xeon).", "Together these used 60 vCPU-hours."]}}